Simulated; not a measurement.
{"formula": "MnFeCrSe4", "space_group": "P4_122", "property": "Bader charges", "method": {"name": "r²SCAN, with Bader's analysis of the density", "program": "our DFT code", "known_error": "In our tests on over 100 crystals, our DFT code's and VASP's mean charges of an element differed by 0.01 e in the median, and by about 0.3 e at most, in perchlorates, where our DFT code's match a calculation with all the electrons."}, "notes": ["A Bader charge is not an oxidation state: in a salt it's usually smaller, and in an alloy it also counts how the atoms share the space.", "Our own script averages the atoms' charges, and gives any maximum of the density on a bond between two like atoms of a non-metal or metalloid to those atoms.", "Electrons between the atoms, as in an electride, count as an atom's unless the density has a maximum there.", "The remaining notes are on the crystal's structure and ground state.", "r²SCAN can give a metal moments that are too large, or that the real one lacks, and can choose the wrong order."], "caution": "The crystal's structure or ground state is in some doubt; see the notes after the results.", "structure": {"cell": {"a": 7.532, "c": 10.617}, "sites": [["Mn", "4c", 0.2538, 0.2538, 0.375], ["Fe", "4a", 0, 0.2448, 0], ["Cr", "4b", 0.5, 0.2483, 0], ["Se", "8d", 0.0157, 0.253, 0.7567], ["Se", "8d", 0.2519, 0.4784, 0.9894]], "relaxed_in": "r²SCAN", "starting_structure": "a calculated one from the Open Quantum Materials Database"}, "values": {"mean_charges_e": {"Mn": 1.13, "Fe": 1.18, "Cr": 1.27, "Se": -0.9}, "mean_basin_volumes_Å3": {"Mn": 14.9, "Fe": 11.2, "Cr": 10.9, "Se": 28.4}}, "ground_state": {"method": "r²SCAN", "program": "our DFT code", "energy_above_hull_meV_per_atom": 38, "magnetic_order": "ferrimagnetic"}, "notes_on_the_results": {"notes": ["The remaining notes are on the crystal's structure and ground state.", "The ground state's bands, in r²SCAN, touch or overlap only slightly, and that functional can close a real gap."]}, "run_times": {"this_property": ["Our DFT code, r²SCAN single point with Bader charges (28 atoms, 150 k-points, spin-polarised): 5.8 min on 16 vCPUs (Intel Xeon)."]}}